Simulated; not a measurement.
{"title": "On NiCl₂(10-14) with one added NiCl₂ unit, one Ni atom takes 1 H in exchange for the surface's halide", "sort": "ligand exchange", "process": "A model of a step in thermal atomic layer etching. Materials and reagents are varied systematically, so this pair needn't be a known or workable etch.", "surface": "NiCl₂(10-14) with one added NiCl₂ unit. The reacting atom is the added Ni. As prepared it has 4 Cl as neighbours, of which 1 Cl is terminal. But the starting surface here is a rebuilt form that a search found, 0.07 eV below the prepared one in r²SCAN+rVV10, in which the Ni atom has moved 2.9 Å and has 4 Cl as neighbours.", "notation": "Each energy is that of its equation's right side less the left, so it's negative where energy is released. What isn't in square brackets is a gas.", "series": [{"series": "On chlorides, heavier halides and chlorinated surfaces, a metal atom takes 1 H in exchange for the surface's halide", "what_changes": "the surface", "here": "NiCl₂(10-14) with one added NiCl₂ unit"}, {"series": "On NiCl₂(10-14) with one added NiCl₂ unit, one Ni atom takes 1 of an anionic ligand in exchange for the surface's halide", "what_changes": "the ligand", "here": "H"}, {"series": "On NiCl₂(10-14) with one added NiCl₂ unit, one Ni atom takes one H after another", "what_changes": "their number", "here": 1}], "method": {"slab": "The slab was cut from the crystal, at r²SCAN+rVV10's lattice, as a stoichiometric and nonpolar one whose ending the learned potential PET-MAD chose. Both its sides were relaxed in r²SCAN+rVV10 before its lowest atoms were held. One formula unit was then put on top, in the lowest place that the potential found, as a model of a rough surface. Its ions start in high spin, all parallel. The searches for lower electronic states keep that order, and no Hubbard U is used. For this record DFT relaxed all but the 18 held atoms of the slab's 75 (Ni₂₅Cl₅₀), in a periodic cell of 12.48 by 12.48 Å at 112° (1.44 nm²) that is 30 Å high.", "dft": "Plane-wave PAW DFT in our DFT code, with a cutoff of 570 eV (around which the plane waves fade out), the Γ point alone, Gaussian smearing of 0.02 eV and a dipole correction. Each gas is one molecule in a box, at the same cutoff. Structures were converged on r²SCAN+rVV10's own forces, to 0.03 eV/Å unless a doubt says otherwise, by our optimiser, in which a learned potential only chooses the next point. Each energy is then a single point with a search for lower electronic states, magnetic ones included. The values in HSE06-D3(BJ), rev-vdW-DF2, RPBE and ωB97M-V are such single points on r²SCAN+rVV10's structures, and not those methods' own minima or saddles. RPBE has no dispersion term, so can put a state that dispersion binds, as it does a large adsorbed molecule, far too high.", "search": "Each changed surface was searched with the potential PET-MAD-S 1.6, learned from r²SCAN without spin, with D3(BJ) added, in 288 to 480 relaxations from random starts, short hot dynamics, ligands placed anew and hops of anions. That potential was shown Mg in place of Ni, and Zn for the reacting atom, and in a second search Ni itself there, for low spin. The lowest forms were then annealed and ranked again by a second learned potential, for further starts. Only forms in which every ligand is whole and bonded to the reacting atom, and no other metal atom has moved by over 1.6 Å, were counted. Those counts include a deeper search, from new starts and with more moves of anions, for the surface without its Ni atom and 2 Cl. The vacancy was also searched without the limit on moves, which gained 0.1 eV at most. More starts were then made from these states' forms and their relatives' (with other ligands, or more or fewer, on this slab or a like one), and most were first relaxed and ranked with a second learned potential. Such a start led DFT to the given form of [the starting surface]. This record's counts and times leave out that ranking, and the starts that weren't kept. Molecules' shapes and spins were searched with the learned potential OrbMol-v2. DFT relaxed the lowest one or few of each, and its own lowest is given. A lower form may exist.", "crystal": "The bulk crystal is NiCl₂ in the space group R-3m, relaxed in r²SCAN+rVV10, with a 7×7×7 mesh of k-points. It starts as a ferromagnet, and its largest moment in μB ends at 1.7 in HSE06-D3(BJ), 1.5 in RPBE, 1.4 in rev-vdW-DF2, 1.6 in r²SCAN+rVV10 and 1.7 in ωB97M-V."}, "known_errors": ["This sort missed our check against the temperatures at which chlorosilanes and TiCl₄ begin to etch fluoride powders, which tests only an order. Over 17 cases, the energy of an atom's whole removal from one flat face in r²SCAN+rVV10 put 28 of 38 like pairs (74%) in the measured order, where the mark was 75% and chance gives 50%. Those cases rest on seven slabs, and no other ligand or sort of surface was tested.", "A search with twice the effort and another seed led DFT to a form of one of the changed surfaces over 0.1 eV lower in 11 of 46 repeated cases (by up to 1.33 eV). Those repeats were made without any deeper search. On halides, slabs with 1.5 to 2.1 times the atoms changed 12 cases' energies by 0.076 eV on average (2.1% of their mean size), and by at most 0.22. VASP, on the same structures and where it found the same total moments, changed 26 cases' energies by 0.035 eV on average (1.3% of their mean size), and by at most 0.18. A finer k-mesh changed 24 cases' energies by 0.007 eV on average (0.2% of their mean size), and by at most 0.08.", "With two or more ligands on the atom, one search alone can miss a far lower form. ", "Molecules and crystals passed our check of the changes between like cases, against measured or tabulated enthalpies, which include the vibrations that these energies lack. r²SCAN+rVV10's mean errors, with their shares of the enthalpies' mean size, were 0.17 eV (5%) for 19 sublimations of halides, 0.10 eV (9%) for 13 gaseous dimers and adducts, 0.31 eV (33%) for 9 gas reactions that each exchange two to four F for Cl (half of it from InF₃ alone) and 0.33 eV (35%) for 4 reactions that form gaseous acetylacetonates. In the first two groups its values mostly lie above the enthalpies. On r²SCAN+rVV10's structures the four shares were 4, 8, 50 and 52% in HSE06-D3(BJ); 11, 10, 39 and 46% in rev-vdW-DF2; 43, 42, 41 and 53% in RPBE; 4, 5, 35 and 24% in ωB97M-V.", "Energies are electronic ones, extrapolated to no smearing, with no zero-point, thermal or entropy terms and no spin–orbit coupling. They hold for this slab and coverage, and the slab's size wasn't varied for this case.", "These are differences between minima. No barrier was calculated, nor any decomposition of the ligands, and each gas is the one written molecule, though some would condense or form larger ones."], "values": [{"quantity": "energy to take up the last ligand from its acid", "definition": "[the starting surface] + H₂ → [the surface with 1 H on its Ni atom and 1 Cl fewer] + HCl", "eV": {"r²SCAN+rVV10": 1.45, "HSE06-D3(BJ)": 1.44, "rev-vdW-DF2": 0.33, "RPBE": 0.07}, "agreement": "The 3 methods with dispersion agree on the sign, and span 1.12 eV, or 77% of r²SCAN+rVV10's value. RPBE, without dispersion, has the same sign as r²SCAN+rVV10."}, {"quantity": "energy for the atom to leave with its ligands", "definition": "[the surface with 1 H on its Ni atom and 1 Cl fewer] → [the surface without its Ni atom and 2 Cl] + NiHCl", "eV": {"r²SCAN+rVV10": 1.66, "HSE06-D3(BJ)": 1.44, "rev-vdW-DF2": 2.33, "RPBE": 1.56}, "agreement": "The 3 methods with dispersion agree on the sign, and span 0.89 eV, or 54% of r²SCAN+rVV10's value. RPBE, without dispersion, has the same sign as r²SCAN+rVV10."}, {"quantity": "energy for the atom to leave as its plain halide", "definition": "[the starting surface] → [the surface without its Ni atom and 2 Cl] + NiCl₂", "eV": {"r²SCAN+rVV10": 1.54, "HSE06-D3(BJ)": 1.44, "rev-vdW-DF2": 1.03, "ωB97M-V": 1.49}}, {"quantity": "energy of the whole removal from this site", "definition": "[the starting surface] + H₂ → [the surface without its Ni atom and 2 Cl] + NiHCl + HCl", "eV": {"r²SCAN+rVV10": 3.11, "HSE06-D3(BJ)": 2.88, "rev-vdW-DF2": 2.66, "RPBE": 1.63, "ωB97M-V": 2.9}, "agreement": "The 4 methods with dispersion agree on the sign, and span 0.45 eV, or 14% of r²SCAN+rVV10's value. RPBE, without dispersion, has the same sign as r²SCAN+rVV10."}, {"quantity": "energy of the whole removal from the bulk crystal", "definition": "[one Ni atom's share of the bulk crystal] + H₂ → NiHCl + HCl", "eV": {"r²SCAN+rVV10": 4.18, "HSE06-D3(BJ)": 4.0, "rev-vdW-DF2": 3.66, "RPBE": 2.39, "ωB97M-V": 4.03}, "agreement": "The 4 methods with dispersion agree on the sign, and span 0.52 eV, or 12% of r²SCAN+rVV10's value. RPBE, without dispersion, has the same sign as r²SCAN+rVV10."}], "notes": ["For the surface with 1 H on its Ni atom and 1 Cl fewer, a form whose total moment is 2 μB larger lies only 0.10 eV higher in r²SCAN+rVV10. The other methods didn't calculate it.", "With 1 H, the Ni atom has moved 2.5 Å from its place in the rebuilt surface.", "In rev-vdW-DF2 a slab has next to no gap where r²SCAN+rVV10 gives it one, so those values are less sure.", "HSE06-D3(BJ)'s values are less sure, since the program warned of the surface with 1 H on its Ni atom and 1 Cl fewer (lost charge order).", "RPBE's values are less sure, since the program warned of the starting surface (lower energy magnetic state)."], "states": {"about": "All of these are r²SCAN+rVV10's, unless a key names another method. An atom's number is its place in the cell, and a bonded neighbour is any atom within about 1.3 times the sum of the covalent radii. Atoms' moments are Hirshfeld's. A slab's gap and edges are those of the whole thin slab at its k-points, surface states and underside included, so they aren't the material's own. Where a molecule has no bound empty level, its LUMO is a state of its box. The dipole is the whole cell's, and is positive where its positive end is on top. Numbers differ from state to state. Positions are those of the reacting atom, its ligands and their bonded neighbours, or of the atoms around a vacancy, with the vacuum along +z.", "each": [{"state": "the starting surface", "formula": "Ni₂₅Cl₅₀", "other_starts_relaxed_by_dft_lie_higher_by_eV": [0.07], "bonded_neighbours_Å": {"Ni73": "Cl74 2.17, Cl75 2.17, Cl66 2.31, Cl57 2.39"}, "bonds_that_tie_it_to_the_surface_Å": {"Ni73": [2.17, 2.17, 2.31, 2.39]}, "bader_charges_e": {"Ni73": 1.08}, "moments_muB": {"cell": 50.0, "Ni73": 1.66, "sizes on the other Ni": "1.59 to 1.62"}, "gap_eV": {"r²SCAN+rVV10": 1.29, "HSE06-D3(BJ)": 3.14}, "band_edges_from_the_vacuum_eV": {"r²SCAN+rVV10": {"highest_filled": -6.88, "lowest_empty": -5.59}, "HSE06-D3(BJ)": {"highest_filled": -7.68, "lowest_empty": -4.53}}, "dipole_e_Å": -0.1, "positions_Å": "Cl57 4.58 16.04 13.82; Cl66 2.78 13.38 14.08; Ni73 3.72 14.78 15.66; Cl74 5.49 13.60 16.13; Cl75 1.97 15.98 16.12"}, {"state": "the surface with 1 H on its Ni atom and 1 Cl fewer", "formula": "Ni₂₅HCl₄₉", "other_starts_relaxed_by_dft_lie_higher_by_eV": [0.0, 0.0, 0.1, 0.1, 0.1, 0.18, 0.29], "bonded_neighbours_Å": {"Ni73": "H75 1.55, Cl74 2.07, Cl66 2.37, Cl61 2.37"}, "bonds_that_tie_it_to_the_surface_Å": {"Ni73": [2.37, 2.37]}, "ligands'_bonds_to_metal_atoms_Å": ["H: H75–Ni23 1.61, H75–Ni73 1.55"], "rise_from_its_starting_place_Å": -0.29, "bader_charges_e": {"Ni73": 0.83, "H75": -0.17}, "moments_muB": {"cell": 48.0, "Ni73": 0.48, "sizes on the other Ni": "1.26 to 1.62"}, "gap_eV": {"r²SCAN+rVV10": 0.72, "HSE06-D3(BJ)": 2.24}, "band_edges_from_the_vacuum_eV": {"r²SCAN+rVV10": {"highest_filled": -6.37, "lowest_empty": -5.65}, "HSE06-D3(BJ)": {"highest_filled": -6.96, "lowest_empty": -4.72}}, "dipole_e_Å": -0.46, "positions_Å": "Ni23 5.06 13.67 13.53; Cl61 5.50 11.30 13.72; Cl66 2.69 13.19 13.73; Ni73 4.14 12.31 15.38; Cl74 3.93 11.88 17.39; H75 5.00 13.59 15.14"}, {"state": "H₂", "formula": "H₂", "bonded_neighbours_Å": {"H1": "H2 0.74"}, "bader_charges_e": {"H1": 0.0, "H2": 0.0}}, {"state": "HCl", "formula": "HCl", "bonded_neighbours_Å": {"H1": "Cl2 1.28"}, "bader_charges_e": {"H1": 0.29, "Cl2": -0.29}}, {"state": "the surface without its Ni atom and 2 Cl", "formula": "Ni₂₄Cl₄₈", "other_starts_relaxed_by_dft_lie_higher_by_eV": [0.0], "bonded_neighbours_Å": {"Cl57": "Ni16 2.41, Ni22 2.41, Ni23 2.41", "Cl65": "Ni22 2.30, Ni23 2.30", "Ni22": "Cl64 2.30, Cl65 2.30, Cl46 2.32, Cl55 2.41, Cl57 2.41", "Ni23": "Cl60 2.30, Cl65 2.30, Cl48 2.32, Cl72 2.41, Cl57 2.41", "Cl72": "Ni19 2.41, Ni23 2.41, Ni24 2.41", "Ni24": "Cl60 2.30, Cl61 2.30, Cl58 2.32, Cl72 2.41, Cl59 2.41", "Ni19": "Cl53 2.38, Cl50 2.39, Cl51 2.39, Cl58 2.39, Cl48 2.39, Cl72 2.41"}, "moments_muB": {"cell": 48.0, "sizes on the other Ni": "1.59 to 1.62"}, "gap_eV": {"r²SCAN+rVV10": 1.77, "HSE06-D3(BJ)": 3.66}, "dipole_e_Å": -0.01, "positions_Å": "Ni19 12.09 2.51 11.15; Ni22 6.80 3.92 13.48; Ni23 9.66 1.99 13.48; Ni24 12.52 0.06 13.48; Cl57 9.17 4.35 13.55; Cl65 7.41 1.73 13.86; Cl72 12.03 2.42 13.55"}, {"state": "NiHCl", "formula": "NiHCl", "other_starts_relaxed_by_dft_lie_higher_by_eV": [0.56], "bonded_neighbours_Å": {"Ni1": "H2 1.50, Cl3 2.08"}, "bader_charges_e": {"Ni1": 0.82, "H2": -0.28, "Cl3": -0.54}, "moments_muB": {"molecule": 2.0, "Ni1": 1.75, "Cl3": 0.19}, "homo_lumo_gap_eV": {"r²SCAN+rVV10": 2.04, "HSE06-D3(BJ)": 3.64}, "positions_Å": "Ni1 8.43 7.64 7.86; H2 9.68 8.40 8.17; Cl3 6.36 7.63 7.94"}, {"state": "NiCl₂", "formula": "NiCl₂", "bonded_neighbours_Å": {"Ni1": "Cl3 2.04, Cl2 2.04"}, "bader_charges_e": {"Ni1": 0.99, "Cl3": -0.49}, "moments_muB": {"molecule": 2.0, "Ni1": 1.55, "Cl2": 0.22, "Cl3": 0.22}}]}, "run_times": ["r²SCAN+rVV10 relaxation in our DFT code, with the learned potential PET-MAD choosing the steps, 13 runs (72 to 75 atoms): 136 to 977 s each on 16 vCPUs (AMD EPYC, Intel Xeon, Intel Xeon 6975P-C).", "r²SCAN+rVV10 single point in our DFT code, with a search for lower electronic states, 13 runs (72 to 75 atoms): 109 to 520 s each on 16 vCPUs (AMD EPYC, AMD EPYC 9755, Intel Xeon).", "search for low forms with the learned potential PET-MAD and D3(BJ), 6 runs (72 to 75 atoms): 538 to 1,167 s each on 16 vCPUs (AMD EPYC, Intel Xeon).", "search for low forms with the learned potential PET-MAD and D3(BJ) (75 atoms): 799 s on 32 vCPUs (AMD EPYC).", "rev-vdW-DF2 single point in our DFT code, with a search for lower electronic states, 3 runs (72 to 75 atoms): 93 to 314 s each on 16 vCPUs (AMD EPYC, AMD EPYC 9755, Intel Xeon).", "RPBE single point in our DFT code, with a search for lower electronic states, 3 runs (72 to 75 atoms): 63 to 120 s each on 16 vCPUs (AMD EPYC, AMD EPYC 9755, Intel Xeon).", "HSE06-D3(BJ) single point in our DFT code, with a search for lower electronic states, 2 runs (75 atoms): 23 to 38 s each on one H100.", "ωB97M-V single point in our DFT code, with a search for lower electronic states (75 atoms): 65 s on one H100.", "anneals by molecular dynamics, and relaxations with a learned potential, and not DFT, 3 runs (72 to 75 atoms): 84 to 115 s each on one shared H100.", "search for a molecule's low forms with the learned potential OrbMol-v2, 4 runs (2 to 3 atoms): 9 to 20 s each on 8 vCPUs (AMD EPYC).", "r²SCAN+rVV10 relaxation of a molecule in our DFT code, with the learned potential OrbMol-v2 choosing the steps, 5 runs (2 to 3 atoms): 10 to 267 s each on 16 vCPUs (AMD EPYC, Intel Xeon).", "r²SCAN+rVV10 single point of a molecule in our DFT code, with a search for lower electronic states, 5 runs (2 to 3 atoms): 37 to 481 s each on 8 vCPUs (AMD EPYC, AMD EPYC 9755).", "rev-vdW-DF2 single point of a molecule in our DFT code, with a search for lower electronic states, 4 runs (2 to 3 atoms): 16 to 135 s each on 8 vCPUs (AMD EPYC, AMD EPYC 9755).", "RPBE single point of a molecule in our DFT code, with a search for lower electronic states, 4 runs (2 to 3 atoms): 8 to 69 s each on 8 vCPUs (AMD EPYC, AMD EPYC 9755).", "HSE06-D3(BJ) single point of a molecule in our DFT code, with a search for lower electronic states, 2 runs (2 atoms): 17 to 20 s each on 8 vCPUs (AMD EPYC).", "ωB97M-V single point of a molecule in our DFT code, with a search for lower electronic states, 2 runs (2 atoms): 60 to 71 s each on 8 vCPUs (AMD EPYC).", "HSE06-D3(BJ) single point in our DFT code, with a search for lower electronic states (72 atoms): 20 s on one H200.", "ωB97M-V single point in our DFT code, with a search for lower electronic states (72 atoms): 67 s on one H200.", "HSE06-D3(BJ) single point of a molecule in our DFT code, with a search for lower electronic states (3 atoms): 108 s on 16 vCPUs (Intel Xeon).", "ωB97M-V single point of a molecule in our DFT code, with a search for lower electronic states (3 atoms): 1,649 s on 16 vCPUs (AMD EPYC 9755).", "HSE06-D3(BJ) single point of a molecule in our DFT code, with a search for lower electronic states (3 atoms): 13 s on one H200.", "ωB97M-V single point of a molecule in our DFT code, with a search for lower electronic states (3 atoms): 22 s on one H200.", "r²SCAN+rVV10 single point of the bulk crystal in our DFT code, with a search for lower electronic states (3 atoms): 4 s on 16 vCPUs (AMD EPYC).", "rev-vdW-DF2 single point of the bulk crystal in our DFT code, with a search for lower electronic states (3 atoms): 5 s on 16 vCPUs (AMD EPYC).", "RPBE single point of the bulk crystal in our DFT code, with a search for lower electronic states (3 atoms): 4 s on 16 vCPUs (AMD EPYC).", "HSE06-D3(BJ) single point of the bulk crystal in our DFT code, with a search for lower electronic states (3 atoms): 46 s on 16 vCPUs (AMD EPYC).", "ωB97M-V single point of the bulk crystal in our DFT code, with a search for lower electronic states (3 atoms): 14 s on one H200."]}